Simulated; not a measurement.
{"formula": "Au2SeCl2", "space_group": "P-1", "property": "Mössbauer parameters", "of": {"nucleus": "197Au"}, "method": {"name": "r²SCAN+rVV10", "program": "dft", "known_error": "Those of linear gold(I) were 11 to 38% too small, and those of square-planar gold(III) up to 1.9 mm/s off, most of all where the measured one is near zero."}, "notes": ["Spin–orbit coupling is left out, which can move the gradients at and beside Au. In our tests it moved some heavy elements' by next to nothing, and Bi's in Bi₂Se₃ by over half."], "caution": "The crystal's structure or ground state is in some doubt; see the notes after the results.", "structure": {"cell": {"a": 3.655, "b": 7.216, "c": 9.129, "alpha": 84.2, "beta": 78.15, "gamma": 80.36}, "sites": [["Au", "2i", 0.0791, 0.3645, 0.3428], ["Au", "2i", 0.2341, 0.7496, 0.9927], ["Se", "2i", 0.403, 0.4962, 0.8234], ["Cl", "2i", 0.0768, 0.9722, 0.1784], ["Cl", "2i", 0.4234, 0.7686, 0.4977]], "relaxed_in": "r²SCAN+rVV10", "starting_structure": "a guess, made by putting other elements into another crystal's structure, and relaxing or resizing it with learned potentials"}, "values": {"sites": {"Au1": {"isomer_shift_mm_per_s": null, "quadrupole_splitting_mm_per_s": -2.25, "Vzz_1e21_V_per_m2": -20.6, "asymmetry": 0.41, "Vzz_axis": "along its bonds to Cl and Se"}, "Au2": {"isomer_shift_mm_per_s": null, "quadrupole_splitting_mm_per_s": -3.05, "Vzz_1e21_V_per_m2": -28.1, "asymmetry": 0.36, "Vzz_axis": "along its bonds to Cl and Se"}}}, "ground_state": {"method": "r²SCAN+rVV10", "program": "dft", "energy_above_hull_meV_per_atom": 0, "magnetic_order": "none"}, "notes_on_the_results": {"notes": ["The parameters are for atoms at rest. Velocities are for the γ ray of 77.3 keV. The splitting has the sign of eQVzz, for the ground level's tabulated quadrupole moment Q of +547 mb (Stone, IAEA, INDC(NDS)-0833, 2021). A site's number counts its element's sites in the structure's order.", "At Au1 the isomer shift comes out as +0.52 mm/s.", "At Au2 the isomer shift comes out as +0.39 mm/s.", "By Löwdin's projections in the DFT code, Au1's d orbitals hold 9.51 electrons, and dxy + dx²−y² − (dxz + dyz)/2 − dz² is +0.20, with z along the axis of Vzz; Au2's d orbitals hold 9.56 electrons, and dxy + dx²−y² − (dxz + dyz)/2 − dz² is +0.21, with z along the axis of Vzz. These counts move charge from anions to cations, so they compare only between sites with like neighbours, and to about 0.03 electron. A positive imbalance makes Vzz more positive, but uneven p orbitals, which aren't counted, often outweigh it.", "The isomer shift is against a source in Pt, from the density at the nucleus by a straight line that is fitted to the measured shifts of 12 sites. It misses those by nearly a fifth of their range, so the shift isn't given as a value.", "The remaining notes are on the crystal's structure and ground state.", "In r²SCAN+rVV10, a gap as narrow as this crystal's is often half the real one, or less."]}, "run_times": {"this_property": ["r²SCAN+rVV10 single point with electric field gradients (10 atoms, 160 k-points): 39 s on 4 vCPUs (Intel Xeon).", "r²SCAN+rVV10 single point (10 atoms, 160 k-points): 25 s on 16 vCPUs (Intel Xeon).", "Together these used 9.3 vCPU-minutes."]}}